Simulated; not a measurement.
{"formula": "Hf4W2C3P3", "space_group": "C2/c", "property": "electric field gradients and quadrupole couplings", "method": {"name": "r²SCAN", "program": "dft", "known_error": "In our tests on 74 crystals, 83 quadrupole couplings of various elements lay typically 10% from the measured ones, and within 25% four times in five, though small ones can be far off."}, "notes": ["The gradients are for atoms at rest. Vzz is the tensor's principal value of largest size. A coupling is the size of eQVzz/h, for the isotope's tabulated quadrupole moment Q (Stone, IAEA, INDC(NDS)-0833, 2021). A site's number counts its element's sites in the structure's order.", "Spin–orbit coupling is left out, which can move the gradients at and beside Hf and W. In our tests it moved some heavy elements' by next to nothing, and Bi's in Bi₂Se₃ by over half.", "We haven't compared a gradient at W with measurement, so the known error doesn't cover it."], "caution": "Some of these results are doubtful; see the notes after them.", "values": {"sites": {"Hf1": {"Vzz_1e21_V_per_m2": -7.59, "asymmetry": 0.68, "Vzz_axis": "at 70° to its shortest bond (to C)", "isotope": "177Hf", "quadrupole_coupling_size_MHz": 619, "highest_NQR_line_MHz": 126}, "Hf2": {"Vzz_1e21_V_per_m2": -7.09, "asymmetry": 0.36, "Vzz_axis": "at 66° to its shortest bond (to C)", "isotope": "177Hf", "quadrupole_coupling_size_MHz": 577, "highest_NQR_line_MHz": 122}, "W": {"Vzz_1e21_V_per_m2": 3.02, "asymmetry": 0.84}, "C1": {"Vzz_1e21_V_per_m2": 0.45, "asymmetry": 0.75}, "C2": {"Vzz_1e21_V_per_m2": 0.52, "asymmetry": 0.1}, "P1": {"Vzz_1e21_V_per_m2": 3.26, "asymmetry": 0.82}, "P2": {"Vzz_1e21_V_per_m2": 3.24, "asymmetry": 0.85}}}, "structure": {"cell": {"a": 9.977, "b": 5.779, "c": 12.189, "beta": 105.69}, "sites": [["Hf", "8f", 0.1189, 0.0805, 0.1063], ["Hf", "8f", 0.2135, 0.0846, 0.3937], ["W", "8f", 0.0578, 0.4138, 0.9116], ["C", "4c", 0.25, 0.25, 0], ["C", "8f", 0.0834, 0.2492, 0.5], ["P", "4e", 0, 0.8876, 0.25], ["P", "8f", 0.1535, 0.4298, 0.2507]], "relaxed_in": "r²SCAN", "starting_structure": "a calculated one from the Open Quantum Materials Database"}, "ground_state": {"method": "r²SCAN", "program": "dft", "energy_above_hull_meV_per_atom": 57, "magnetic_order": "none"}, "notes_on_the_results": {"notes": ["At W, C1, C2, P1 and P2, a coarser mesh of k-points may change the gradient by up to a quarter, or by 0.04 × 10²¹ V/m² where it is small.", "Where the asymmetry is near 1, Vzz's sign and axis say little."]}, "run_times": {"this_property": ["r²SCAN single point with electric field gradients, 2 runs (24 atoms): 32 s (288 k-points) and 85 s (605 k-points) on 16 vCPUs (Intel Xeon)."]}}